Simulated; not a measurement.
{"formula": "MgGa2O4", "space_group": "P4_122", "property": "point defect", "of": {"defect": "interstitial O"}, "method": {"name": "r²SCAN supercell at one k-point, searched from several starting structures in PBEsol, corrected for its size, and set against HSE06's band edges", "program": "VASP 6.6.1, with our DFT code for the band edges and the permittivity, and pydefect 0.10.1 for the correction"}, "notes": ["Charges from +2 to −2 were calculated, in a supercell of 112 atoms whose images lie 11.7 Å apart. There, at one mean-value k-point, away from Γ, VASP relaxed 16 defect structures with PBEsol, and then, with r²SCAN, the best at each charge that the defect held. A relaxation stops, often at its first step in the second functional, once it is predicted to gain under 4 meV more in the first or 8 meV in the second, and that gain is counted. One that runs out of steps may have up to 50 meV left. The size correction (after Kumagai and Oba) uses a static permittivity of 9.5 to 9.6 by axis.", "O₂ is taken as no richer than at 1000 K and 1 bar, and all else is at 0 K.", "The remaining notes are on the crystal's structure and ground state.", "The gap in r²SCAN is typically 20 to 30% too narrow, by our tests."], "caution": "Some of these results are doubtful; see the notes after them.", "structure": {"cell": {"a": 5.849, "c": 8.264}, "sites": [["Mg", "4a", 0, 0.2448, 0], ["Ga", "4b", 0.5, 0.2427, 0], ["Ga", "4c", 0.2533, 0.2533, 0.375], ["O", "8d", 0.0106, 0.2579, 0.751], ["O", "8d", 0.258, 0.4865, 0.9899]], "relaxed_in": "r²SCAN", "starting_structure": "a calculated one from the Open Quantum Materials Database"}, "values": {"host_band_gap_eV": 4.76, "stable_charges": [1, 0, -1, -2], "further_charges_may_be_stable": true, "transition_levels": [{"charges": "+1/0", "above_valence_band_eV": 1.46, "below_conduction_band_eV": 3.29}, {"charges": "0/-1", "above_valence_band_eV": 4.04, "below_conduction_band_eV": 0.71}, {"charges": "-1/-2", "above_valence_band_eV": 4.06, "below_conduction_band_eV": 0.7}], "formation_energy_with_fermi_level_at_valence_band_top_eV": {"+1": 2.34, "0": 3.8, "-1": 7.84, "-2": 11.89}, "formation_energy_with_fermi_level_in_mid_gap_eV": 3.8, "growth_for_these_energies": {"favours_the_defect": "most", "chemical_potentials_from_elements_at_0_K_eV": {"O": -1.1}, "in_equilibrium_with": ["O₂ gas at 1000 K and 1 bar"]}, "opposite_growth": {"chemical_potentials_from_elements_at_0_K_eV": {"O": -3.6}, "in_equilibrium_with": ["elemental Ga", "solid MgO from the Materials Project"], "adds_to_formation_energy_eV": 2.5}, "unpaired_electrons": {"+1": 1, "0": 0, "-1": 1, "-2": 0}, "capture_of_a_carrier": {"charge_before": 1, "captures": "electron", "zero_phonon_line_eV": 3.3, "relaxation_energy_eV": 1.44, "mean_phonon_energy_meV": 75, "huang_rhys_factor": 19.4, "classical_barrier_to_nonradiative_capture_eV": 0.59, "emission_peak_if_radiative_eV": 1.85, "emission_width_at_300_K_eV": 0.82}}, "ground_state": {"method": "r²SCAN", "program": "our DFT code", "energy_above_hull_meV_per_atom": 0, "magnetic_order": "none"}, "notes_on_the_results": {"notes": ["Aligned by the mean electrostatic potential, HSE06's valence-band top lies 0.81 eV below r²SCAN's, and its conduction-band bottom 0.29 eV above r²SCAN's, whose gap is 3.66 eV with the supercell's settings. Unless it is said below, a deep level stays put while those edges move, so its depth changes by that edge's shift.", "At a charge of −2, it has 2 Ga at 1.81 Å, 2 Mg at 2.08 to 2.10 Å and 1 O at 2.14 Å. At a charge of −1, with one unpaired electron and 74% of the atoms' spin on two O, it has 1 Mg at 1.95 Å, 2 Ga at 1.95 to 1.98 Å and 2 O at 2.06 to 2.10 Å. At a charge of 0, it has 1 O at 1.52 Å, and one O atom has moved 0.8 Å away from it. At a charge of +1, with one unpaired electron and 69% of the atoms' spin on two O, it has 1 O at 1.37 Å. At a charge of +2, it has 1 O at 1.36 Å.", "From its element at 0 K, whatever else that would form, it costs 1.10 eV less.", "At a charge of +1 the defect can capture an electron from the conduction-band bottom, which frees 3.30 eV. The atoms then move, by 3.5 amu^½ Å in mass-weighted distance, and give 1.44 eV to phonons, so the emission peaks at 1.85 eV. Of that relaxation, 0.35 eV is the correction for the cell's size, mostly for the ions' polarisation beyond it. The motion and its forces are only those within the cell. By the forces that set off that motion, the phonons' mean energy is 75 meV, and so the Huang–Rhys factor is 19. That makes the band 0.77 eV wide at half its height in the cold, and 0.82 eV at 300 K. The two states' parabolas cross 0.59 eV up, which is the classical barrier to capture without light. Any error in HSE06's gap passes into these energies. Stiff modes rule the phonons' mean energy, so the Huang–Rhys factor is a lower bound. In our tests in GaN, this method's emission peaks were 0.15 to 0.9 eV too low.", "At a charge of +2, but for the move of the valence-band top to HSE06's, holes are bound hardly more deeply than in the perfect crystal, if at all, and may lie on the host. So that charge isn't counted. Whether a charge more positive than +1 is stable isn't known, since that turns on an energy that this method can't give.", "These numbers aren't settled, and are only for information. With the Fermi level at the valence-band top, the formation energy came out at 2.11 eV at a charge of +2. Counted from the valence-band top, the runs put the level (+2/+1) at 0.23 eV.", "The charge −1 is stable by only 0.01 eV, which is within this method's error, so it may not be stable at all. Each charge's spin was chosen at a k-point that splits degenerate levels, and in PBEsol unless another came close there, so a higher one may be the true one. Only its likeliest places were calculated, so a lower one may have been missed. Only the nearest neighbours are listed, so longer bonds may be left out. HSE06 often makes so wide a gap too narrow, by a few tenths of an eV or, in the widest, by over 2 eV, so levels may lie further from one edge or both than is given, and one just inside the true gap may be missed. The edges' error also passes into the formation energies of charged states, and of those with a shallow or localised carrier."], "on_the_method": {"known_error": "This sort of defect wasn't checked systematically, but donors' levels deeper than 0.1 eV were 0.4 eV from measured ones on average, and anion vacancies' 0.6 eV; formation energies were 0.5 eV off for Schottky and Frenkel pairs, nearly all in halides, and a like calculation of neutral oxygen vacancies was 0.8 eV off."}}, "run_times": {"this_property": ["Our DFT code, r²SCAN single point (28 atoms, 36 k-points): 18 s on 4 vCPUs (AMD EPYC).", "Our DFT code, HSE06 single point (28 atoms, 32 k-points): 75 s on 16 vCPUs (AMD EPYC).", "Our DFT code, r²SCAN single point with band energies (28 atoms, 64 k-points, bands at 4 k-points): 19 s on 4 vCPUs (Intel Xeon).", "Our DFT code, r²SCAN DFPT Γ-point phonons, permittivity and Born charges with their ground state (28 atoms, 36 k-points, further k-points of its own for the field's response): 76 s on 16 vCPUs (AMD EPYC).", "pydefect, finite-size charge corrections, 16 runs: 1 to 3 s each on 4 vCPUs (AMD EPYC), summing to 37 s.", "Its runs, timed or not, include those on the perfect crystal, and any on an element, but not those behind its hull of competing phases."]}}